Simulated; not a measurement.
{"formula": "Rb5SiO4(OH)", "space_group": "C2/m", "property": "lattice thermal conductivity", "of": {"temperature_K": 600}, "method": {"name": "the phonons' Boltzmann equation with three-phonon, four-phonon and isotope scattering, and wave-like tunnelling between branches, on forces from r²SCAN", "program": "The DFT code, phono3py 4.13 and FourPhonon 1.3, with our own scripts for the force constants", "known_error": "In our tests near 300 K, some in PBEsol, crystals that were too anharmonic for this method or had imaginary modes came out at 0.3 to 4 times the measured value."}, "notes": ["The crystal is taken as perfectly ordered, and any mixing of its elements on one kind of site, as in a solid solution, would usually lower the conductivity, and greatly if their masses differ widely.", "An element's sites are numbered in the order in which the structure lists them.", "Wavevectors q are in the reciprocal axes of the conventional cell.", "The remaining notes are on the crystal's structure and ground state.", "The gap in r²SCAN is typically 20 to 30% too narrow, by our tests."], "caution": "Some of these results are doubtful; see the notes after them.", "values": {"conductivity_W_per_m_K": null}, "structure": {"cell": {"a": 7.381, "b": 10.773, "c": 11.957, "beta": 106.26}, "sites": [["Rb", "4g", 0, 0.1924, 0], ["Rb", "4i", 0.2311, 0, 0.4694], ["Rb", "4i", 0.2874, 0, 0.8969], ["Rb", "8j", 0.1526, 0.2598, 0.3017], ["H", "4h", 0, 0.2879, 0.5], ["Si", "4i", 0.3294, 0, 0.1957], ["O", "4h", 0, 0.1985, 0.5], ["O", "4i", 0.1084, 0, 0.2019], ["O", "4i", 0.4783, 0, 0.3276], ["O", "8j", 0.1303, 0.3753, 0.875]], "relaxed_in": "r²SCAN", "starting_structure": "a calculated one from the Materials Project"}, "ground_state": {"method": "r²SCAN", "program": "dft", "energy_above_hull_meV_per_atom": 0, "magnetic_order": "none"}, "notes_on_the_results": {"notes": ["The conductivity isn't settled, since at 600 K the calculated widths of its phonons are on average 61.6% of their frequencies, counting none as over 100%, and we trust this perturbation theory only up to 8%. Without four-phonon scattering, whose calculated rates are unsure once they are so high, the mean width would be 10.0%. The fitted force constants give no imaginary phonon.", "The solution itself came to 0.46 W/(m K), as a mean over directions. That and the figures below may be far off, and count as no values. In our tests, crystals that were too anharmonic mostly came out at 0.4 to 0.9 times their measured conductivities, but CuI at 4 times. The force constants were fitted to the forces in 70 randomly displaced supercells, with Born charges found by perturbation theory with r²SCAN.", "By direction, the solution came to 0.36 W/(m K) along a, 0.64 along b and 0.37 along c, and its principal values are 0.36, 0.38 and 0.64. The lowest lies 24° from a.", "The heat capacity is 2.00 MJ/(m³ K). In displacements as large as classical thermal motion's, the cubic forces are 29% of the harmonic ones. The strongest bonds set that figure, which says little of a loosely held atom. Over all the modes, most of which carry little heat, the phonons' widths are on average 61.6% of their frequencies, and would be 10.0% without four-phonon scattering. Four-phonon collisions make 70% of the scattering of those that carry the heat.", "Half of the heat is carried by phonons below 37 cm⁻¹, and nine tenths below 219, in a spectrum that reaches 3784 and whose widest gap runs from 893 to 3784. Half is carried by free paths of over 0.50 nm, in modes that hold 0.91% of the heat capacity. Half is carried by phonons that are faster than 1.5 km/s, and half by those that live longer than 0.34 ps. These medians follow whichever modes still carry the heat, so more scattering can raise them.", "By frequency, in steps of 100 cm⁻¹ from zero, the shares of the heat are 78, 10, 4, 1, 0, 0, 0, 0 and 8%. By branch, counted from the lowest at each wavevector, the first 6 carry 11, 36, 7, 4, 2 and 2%, and the other 66 together 37%.", "These are the 8 modes with the largest shares of the heat on this mesh of 210 wavevectors, each with its number of equivalent wavevectors, its frequency, speed and lifetime, and their joint share: branch 2 at q = (0, 0, 1/3), ×2, 20 cm⁻¹, 2.0 km/s, 4.7 ps, 10.4%; branch 2 at q = (0, 1/5, 1/3), ×4, 24 cm⁻¹, 2.0 km/s, 1.4 ps, 4.4%; branch 2 at q = (0, 1/5, 0), ×2, 11 cm⁻¹, 1.9 km/s, 3.4 ps, 3.7%; branch 2 at q = (1/7, 0, 0), ×2, 14 cm⁻¹, 2.0 km/s, 1.6 ps, 2.2%; branch 2 at q = (2/7, 0, 0), ×2, 26 cm⁻¹, 1.8 km/s, 2.4 ps, 2.1%; branch 3 at q = (1/7, 0, −1/3), ×2, 35 cm⁻¹, 3.2 km/s, 0.39 ps, 2.0%; branch 2 at q = (1/7, 2/5, −1/3), ×4, 29 cm⁻¹, 1.6 km/s, 1.1 ps, 1.6%; branch 2 at q = (0, 2/5, 1/3), ×4, 30 cm⁻¹, 1.6 km/s, 0.88 ps, 1.2%. The modes nearest Γ also stand for the longer waves that the mesh misses, so their shares, and those of the lowest frequencies, depend on the mesh. The four-phonon rates are sampled at random, so the lifetime and share of a mode that is scattered mostly that way can be far off.", "It would be 55% higher without four-phonon scattering, the same with one isotope of each element, and the same by relaxation times. Tunnelling between modes gives 92% of it, or 0.42 W/(m K), which is left out of the shares of the heat above. In grains of 100 nm, whose walls scatter every phonon, it is 0.46 W/(m K), or 100% as much. That includes 0.42 W/(m K) of tunnelling, which was calculated again with the walls' scattering added to the modes' widths. Of the heat in those grains, tunnelling aside, half is carried below 38 cm⁻¹ and nine tenths below 221, and the lowest three branches carry 53%. With tunnelling, the conductivity within such a grain is 0.36 W/(m K) along a, 0.64 along b and 0.37 along c. Tunnelling isn't calculated again for the mean values without four-phonon scattering and with one isotope of each element, but is held at 0.42 W/(m K).", "By the fitted force constants, the lowest optical mode at Γ is 39 cm⁻¹, with 81% of its kinetic energy on Rb (52% on Rb4 and 16% on Rb1) and 13% on O; and the lowest mode of the waves that double the cell, at q = (0, 0, 1/2), is 20 cm⁻¹, moving the atoms mostly along b, with 75% of its kinetic energy on Rb (27% on Rb4 and 25% on Rb1) and 17% on O. Under 40 cm⁻¹ the fit can be off by tens of cm⁻¹, and can hide a weak instability. A mode can be low because its atoms are heavy, so these shares needn't show which atom is held most loosely.", "At 600 K its phonons are strongly damped. Heat then also shifts their frequencies, which is left out, and can change the value by a third or more. The widths and the four-phonon share may be too high, and the conductivity too low, since the crystal has stiff bonds, with phonons up to 3784 cm⁻¹, and where such bonds swing, as in a molecular ion, this method can overstate four-phonon scattering. Hydrogen's zero-point motion is large, and its effect on the force constants is left out. In our test, r²SCAN gave LiH 1.5 times its measured conductivity, and NaH 3 times a pressed pellet's.", "A separate calculation of its harmonic spectrum, by frozen waves, found no imaginary mode at its own wavevectors."]}, "run_times": {"this_property": ["Drawing of randomly displaced supercells: 2 s on 4 vCPUs (AMD EPYC).", "r²SCAN single point, 60 runs: from 7 s (120 atoms, 1 k-point) to 35 s (120 atoms, 6 k-points) on 16 vCPUs (AMD EPYC), summing to 13 min.", "r²SCAN single point, 14 runs (72 atoms, 2 k-points): 16 to 23 s each on 4 vCPUs (AMD EPYC), summing to 4.5 min.", "r²SCAN DFPT permittivity and Born charges with their ground state (24 atoms, 24 k-points, further k-points of its own for the field's response): 26 s on 16 vCPUs (AMD EPYC).", "phono3py and FourPhonon, phonon Boltzmann transport with three-phonon scattering and randomly sampled four-phonon processes, after a fit of force constants to given forces (24 atoms, 210 three-phonon q-points): 7.8 min on 16 vCPUs (AMD EPYC).", "Together these used 5.9 vCPU-hours."]}}